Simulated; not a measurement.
{"formula": "ScCoRuGe", "space_group": "F-43m", "property": "orbital make-up of the electronic states", "method": {"name": "r²SCAN, with Löwdin's projections of the states", "program": "our DFT code", "known_error": "In our tests on 61 crystals, our DFT code and VASP agreed within 0.05 eV on a centre and 1 point on a share nine times in ten, but another choice of orbitals often changes a share by 10 to 60% of itself, and typically moves a centre by 0.1 eV, or by 0.3 for an early metal's d and 0.7 for a metal's p."}, "notes": ["Our DFT code projects the states on free atoms' orbitals, made orthogonal by Löwdin's method, and our own script averages over energy, so counts and shares are approximate.", "A shell's centre is the mean energy of the middle 80% of its filled states, over all its element's atoms, and its marks are the means around their 10% and 90% points. Its count includes its share of the bonds, so a formally empty shell has one too.", "Energies are from the Fermi level, and states are counted down to −12 eV, or −17 for Sc 3d, Ge 4s and Ge 4p. A shell may have gaps between its marks, so its centre is a mean and needn't be a level. Weight in a distant band can pull a mark far out, and the centre too.", "Densities of states are of both spins, and are converged to about 5%, except beside narrow peaks and in dips. Those at the Fermi level are averaged over about 0.1 eV, so beside a steep edge they take in its tail.", "The rest of the states lies in shells that aren't named, such as most elements' outer s, or in no orbital, as between the atoms. Most metals' empty p shells aren't projected on, so their neighbours' counts and shares take in part of that weight.", "The d shell of Sc is wide enough to take in part of the neighbours' states, so its weight in the filled states and at the Fermi level can be too high.", "The remaining notes are on the crystal's structure and ground state.", "r²SCAN puts the magnetic metals Cr, Fe and Co too low in energy beside many of their compounds, so one that has been made can seem unstable, most of all where that element is among its competing phases."], "values": {"filled_shells": {"Sc 3d": {"electrons_per_atom": 2.0, "centre_eV": -2.84, "lower_mark_eV": -6.4, "upper_mark_eV": -1.1}, "Co 3d": {"electrons_per_atom": 8.0, "centre_eV": -2.0, "lower_mark_eV": -3.5, "upper_mark_eV": -1.2}, "Ru 4d": {"electrons_per_atom": 7.6, "centre_eV": -2.75, "lower_mark_eV": -5.0, "upper_mark_eV": -1.3}, "Ge 4s": {"electrons_per_atom": 1.3, "centre_eV": -10.08, "lower_mark_eV": -10.8, "upper_mark_eV": -5.9}, "Ge 4p": {"electrons_per_atom": 3.0, "centre_eV": -4.48, "lower_mark_eV": -6.0, "upper_mark_eV": -1.9}}, "states_at_the_fermi_level_per_eV_per_atom": 0.099, "mean_states_per_eV_per_atom_in_ranges_from_the_fermi_level": {"−1.5 to 0 eV": 0.66, "−0.3 to 0 eV": 0.043, "0 to 0.3 eV": 0.37, "0 to 1.5 eV": 0.65}, "shares_at_the_fermi_level_percent": {"Co 3d": 49, "Ru 4d": 34, "Sc 3d": 10, "Ge 4p": 5, "the rest": 2}, "states_at_the_fermi_level_per_eV_per_atom_of_its_element": {"Sc 3d": 0.038, "Co 3d": 0.19, "Ru 4d": 0.13, "Ge 4s": 0.0, "Ge 4p": 0.02}}, "structure": {"cell": {"a": 6.032}, "sites": [["Sc", "4a", 0, 0, 0], ["Co", "4c", 0.25, 0.25, 0.25], ["Ru", "4d", 0.75, 0.75, 0.75], ["Ge", "4b", 0.5, 0.5, 0.5]], "relaxed_in": "r²SCAN", "starting_structure": "a calculated one from the Open Quantum Materials Database"}, "ground_state": {"method": "r²SCAN", "program": "our DFT code", "energy_above_hull_meV_per_atom": 163, "magnetic_order": "none"}, "notes_on_the_results": {"notes": ["Within 1.5 eV of the Fermi level the density of states, per eV and atom and averaged over about 0.1 eV, is highest (2.08) at the lower end of that range. Within 1.5 eV of the Fermi level it is lowest (0.037) at −0.15 eV."]}, "run_times": {"this_property": ["Our DFT code, r²SCAN single point with density of states (4 atoms, 10×10×10 k-mesh, 19×19×19 k-mesh for the density of states): 18 s on 4 vCPUs (AMD EPYC)."]}}